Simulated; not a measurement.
{"formula": "GaAs", "space_group": "P6_3mc", "property": "surface energy and band edges", "of": {"face": "(1 1 -2 0)", "termination": "GaAs, with GaAs at 2.00 Å beneath it as cut"}, "method": {"name": "r²SCAN on a slab, with HSE06 for the band edges that are marked so", "program": "dft", "known_error": "In our tests on ten faces, ionisation energies were on average 0.4 eV off in HSE06 and 0.8 in r²SCAN, and up to 1.1 and 1.7 too low (MgO), and seven faces' affinities 0.3 and 0.4 eV off on average, and up to 0.9 and 1.2; the surface energy is untested."}, "notes": ["The cut breaks 8.8 Ga–As (2.45 Å) bonds per nm², for the two new faces together.", "The slab is bare and stoichiometric. A learned potential (PET-OMat) chose its cut and starting positions, from which r²SCAN relaxed it, with its middle held. A reconstruction may have been missed."], "values": {"surface_energy_J_per_m2": 0.63, "ionisation_energy_eV": 4.97, "electron_affinity_eV": 4.01, "ionisation_energy_hse06_eV": 5.14, "electron_affinity_hse06_eV": 3.79, "gap_at_face_eV": 0.97, "tensile_surface_stress_averaged_over_directions_N_per_m": 0.4, "outer_atoms_move_out_from_slab_middle_A": {"Ga": -0.46, "As": 0.2}}, "measured": ["Measured on GaAs (F-43m): electron affinity 4.07 eV (300 K).", "Measured on GaAs (F-43m): electron affinity 4 eV (298 K, rounded to two digits).", "Measured on GaAs (F-43m): ionisation energy 5.5 eV (photoemission threshold).", "Measured on GaAs (phase not stated): ionisation energy 5.47 eV (photothreshold).", "Measured on GaAs (F-43m): ionisation energy 5.5 eV (sum of gap and electron affinity).", "Measured on GaAs (F-43m): surface energy 0.87 J/m² ((110) face, fracture energy, fracture experiments).", "Measured on GaAs (F-43m): surface energy 0.76 J/m² (single crystal, (110) face, double cantilever beam)."], "structure": {"cell": {"a": 3.994, "c": 6.587}, "sites": [["Ga", "2b", "1/3", "2/3", 0], ["As", "2b", "1/3", "2/3", 0.3739]], "relaxed_in": "r²SCAN", "starting_structure": "a calculated one from the Open Quantum Materials Database", "slab": {"atoms": 40, "thickness_A": 20.0, "surface_cell": {"a": 6.59, "b": 6.92, "gamma": 90.0}}}, "ground_state": {"method": "r²SCAN", "program": "dft", "energy_above_hull_meV_per_atom": 11, "magnetic_order": "none"}, "notes_on_the_results": {"notes": ["The remaining notes are on the crystal's structure and ground state.", "The crystal lies 11 meV per atom above another structure of this formula, a measured one (COD 9008845) in space group F-43m.", "At its size, the gap in r²SCAN is typically 20 to 40% too narrow, by our tests, and can be under half the real one."]}, "run_times": {"this_property": ["The learned potential PET-OMat, first guess at the structure, which DFT may not use (4 atoms): 8 s on 4 vCPUs (Intel Xeon).", "The learned potential PET-OMat, screening and relaxations of candidate slabs, 3 runs (at most 128 atoms): from 30 s (1 face) to 2.8 min (12 faces) on 16 vCPUs (AMD EPYC), summing to 4.2 min.", "r²SCAN relaxation in a fixed cell, 6 runs (cell with vacuum, 4 steps): from 21 s (20 atoms, 24 k-points) to 61 s (48 atoms, 12 k-points) on 16 vCPUs (AMD EPYC), summing to 3.7 min.", "r²SCAN single point, 7 runs: from 8 s (4 atoms, 400 k-points) to 45 s (20 atoms, 40 k-points, cell with vacuum) on 4 vCPUs (AMD EPYC), summing to 2.7 min.", "r²SCAN single point, 5 runs (cell with vacuum): from 20 s (32 atoms, 15 k-points) to 47 s (48 atoms, 15 k-points) on 16 vCPUs, summing to 2.6 min.", "r²SCAN single point with band energies, 3 runs (cell with vacuum): from 56 s (28 atoms, 40 k-points, bands at 26 k-points) to 79 s (48 atoms, 15 k-points, bands at 14 k-points) on 16 vCPUs (AMD EPYC), summing to 3.2 min.", "r²SCAN single point with band energies, 2 runs (4 atoms, bands at 1 k-point): 5 s (196 k-points) and 6 s (320 k-points) on 4 vCPUs (AMD EPYC).", "HSE06 single point with band energies (4 atoms, 196 k-points, bands at 1 k-point): 12 s on 16 vCPUs (AMD EPYC 9R45).", "HSE06 single point, 3 runs (cell with vacuum): from 3.4 min (20 atoms, 15 k-points) to 21 min (32 atoms, 6 k-points) on 16 vCPUs (AMD EPYC), summing to 30 min.", "Together these used 12 vCPU-hours.", "These runs were for 3 cuts of its faces together."]}}